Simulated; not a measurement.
{"material": "NiSi₂ on CdZnTe₂(110)", "family": "semiconductors under one contact", "design": {"semiconductor": "CdZnTe2", "face": "(110)", "contact": "NiSi2"}, "name": "NiSi₂ on CdZnTe₂(110)", "semiconductor": "CdZnTe2", "semiconductor_face": "(110)", "contact": "NiSi2", "contact_structure": "fluorite type", "contact_space_group": "Fm-3m", "spin": "none, so any magnetic order is left out", "terminating_element": null, "segregated_element": null, "method": "Periodic cells of alternating semiconductor and contact, each with two interfaces and its own orientation of the contact, which takes the strain. The learned potential PET-MAD chose each cell's endings and arrangement. Our DFT code then relaxed all but the semiconductor's middle in r²SCAN (PAW, 480 eV). A barrier joins r²SCAN's Fermi level to the bulk's HSE06 band edges through the electrostatic potential in that middle, with spin–orbit coupling in the valence edge. It and the interface energy are means of the cell's two interfaces. The interface energy is against the bulk semiconductor and the strained contact, whose strain energy is the learned potential's, at the chemical potentials given, which are in the middle of any range that is left free, and against the pure element for any added atoms. That with no reservoir has each cell at the potentials that favour it least, of those that the two crystals allow with the difference between the two mixed elements held as given. A relaxation has settled once its forces are under 0.12 eV/Å and the next step promises under 0.03 eV, or once they are under 0.35 eV/Å and two steps have gained under 0.03 eV.", "check_against_measurements": {"summary": "The calculated electron barriers were compared with 84 published values, for cleanly laid metals and a few silicides on 16 semiconductors, and their difference between two semiconductors under one contact was 0.42 eV off (root mean square), or 0.38 eV without two partly finished cases. Diamond, SiC, GaN and ZnO were then set aside, as their barriers had been 0.6 to 1.2 eV off in separate checks of changing the contact, and on the other eleven it was 0.30 eV off, against 0.58 eV for predicting none, with barriers that were 0.16 eV too low on average, and nearly 0.4 eV on ZnS, ZnTe and CdTe. The difference between two contacts on one III–V crystal was worse than predicting none, and so was that between two nitrides or other such compounds on Si or Ge. On Ge, counting a later comparison, six of the seven contacts that were calculated under 0.35 eV measure 0.49 to 0.60. The ordered alloys, InAs, GaSb, AlSb, AlP, BP, BAs, BeTe, CdSe, the polar faces of CdS, compound contacts on any of these but Si and Ge, hole barriers, interface energies and the effect of changing the face are unchecked.", "properties": {"electron barrier": {"bar": "missed, with an error in a change of 0.42 eV, against a bar of 0.40 and 1.50 for predicting no change, once two partly finished cases are counted", "least_change_taken_as_resolved": "0.45 eV"}}, "failed": {"a barrier's change between two contacts on one III–V crystal": "an error in a change of 0.22 eV, against a bar of 0.40 and 0.17 for predicting no change", "a barrier's change between two nitrides or other such compounds on Si or Ge": "an error in a change of 0.36 eV, against a bar of 0.40 and 0.26 for predicting no change"}}, "notes": ["every interface is clean and at 0 K; the search lets the outer 3 to 4 Å of each crystal mix, which for a reactive metal can take up most or all of the contact, as that may be only 11 Å thick", "the search is short and can miss the lowest arrangement, and the barriers have no image lowering or band bending", "the k-mesh is shifted to leave out the zone's centre, so states at a band's very edge aren't sampled; a negative barrier means that the Fermi level lies in the band, and its size is rough", "VASP supplied the band edges' small steps from the k-mesh to the true extrema, and the spin–orbit shift", "the two mixed elements' chemical potentials differ as the energies of formation of CdTe and ZnTe do, or as nearly as the contact allows", "CdZnTe₂ is an ordered crystal, which stands for the alloy with equal parts", "a parent compound's calculated gap is 0.2 to 0.4 eV too narrow, so this crystal's is probably narrower than the real alloy's"], "electron_barrier_eV": 0.75, "hole_barrier_eV": 0.73, "hse06_band_gap_eV": 1.48, "interface_energy_J_per_m2": 1.03, "interface_energy_with_no_reservoir_J_per_m2": 1.21, "values_are": "means over the cells", "cells_without_a_result": 0, "barrier_standard_error_eV": 0.08, "barrier_standard_error_is": "from the 0.14 eV by which such a contact's cells usually scatter", "chemical_potentials_against_the_elements_eV": {"Cd": -0.56, "Zn": -0.56, "Te": -0.56, "Ni": -0.53, "Si": -0.26}, "cells": [{"contact_face": "(100)", "contact_strains_percent": [2.3, -3.9], "area_angstrom2": 85.5, "formula": "Cd21Ni38Si60Te39Zn18", "electron_barrier_eV": 0.71, "hole_barrier_eV": 0.76, "interface_energy_J_per_m2": 0.97, "k_mesh": [4, 2, 1], "largest_force_eV_per_angstrom": 0.05, "relaxation_settled": true, "thickest_mixed_layer_angstrom": 0.0, "contact_atoms": 98, "contact_atoms_over_3.6_angstrom_from_the_semiconductors": 65, "structure_from_the_learned_potential": {"lattice_angstrom": [[4.468, 6.376, 0.0], [-8.936, 6.376, 0.0], [-2.551, 5.856, 43.974]], "species": ["Ni", "Ni", "Ni", "Ni", "Ni", "Ni", "Si", "Si", "Si", "Si", "Si", "Si", "Si", "Si", "Si", "Si", "Si", "Si", "Ni", "Ni", "Ni", "Ni", "Ni", "Ni", "Ni", "Cd", "Cd", "Te", "Te", "Cd", "Te", "Zn", "Te", "Te", "Zn", "Te", "Zn", "Cd", "Te", "Te", "Te", "Cd", "Cd", "Zn", "Te", "Zn", "Te", "Zn", "Te", "Te", "Cd", "Te", "Cd", "Te", "Cd", "Zn", "Te", "Zn", "Te", "Zn", "Te", "Te", "Cd", "Te", "Cd", "Te", "Cd", "Zn", "Te", "Zn", "Te", "Zn", "Te", "Te", "Cd", "Te", "Cd", "Te", "Cd", "Zn", "Te", "Zn", "Te", "Zn", "Te", "Te", "Cd", "Te", "Cd", "Te", "Cd", "Zn", "Te", "Zn", "Zn", "Te", "Te", "Te", "Te", "Cd", "Te", "Cd", "Cd", "Ni", "Ni", "Ni", "Ni", "Ni", "Ni", "Ni", "Si", "Si", "Si", "Si", "Si", "Si", "Si", "Si", "Si", "Si", "Si", "Si", "Ni", "Ni", "Ni", "Ni", "Ni", "Ni", "Si", "Si", "Si", "Si", "Si", "Si", "Si", "Si", "Si", "Si", "Si", "Si", "Ni", "Ni", "Ni", "Ni", "Ni", "Ni", "Si", "Si", "Si", "Si", "Si", "Si", "Si", "Si", "Si", "Si", "Si", "Si", "Ni", "Ni", "Ni", "Ni", "Ni", "Ni", "Si", "Si", "Si", "Si", "Si", "Si", "Si", "Si", "Si", "Si", "Si", "Si"], "cartesian_positions_angstrom": [[-7.21, 7.958, -19.115], [-4.234, 5.812, -19.127], [-1.285, 3.712, -19.112], [-4.962, 11.169, -19.11], [0.972, 6.933, -19.099], [-2.014, 9.029, -19.099], [-0.144, 5.328, -17.803], [-8.306, 6.315, -17.779], [-5.393, 4.256, -17.761], [-6.084, 9.637, -17.759], [-3.084, 7.405, -17.728], [0.132, 2.677, -17.651], [-2.388, 2.121, -17.643], [-5.652, 6.809, -17.638], [2.439, 5.84, -17.616], [-2.728, 4.809, -17.609], [-0.498, 8.005, -17.581], [-3.478, 10.089, -17.589], [-4.615, 8.47, -16.549], [-7.183, 7.995, -16.529], [1.294, 4.232, -16.48], [-0.846, 1.002, -16.458], [-3.884, 3.272, -16.442], [-1.567, 6.396, -16.441], [-6.845, 5.316, -16.325], [-2.497, 8.544, -14.931], [-2.014, 2.784, -14.681], [-4.404, 12.157, -14.67], [-0.27, 5.09, -14.588], [-6.006, 9.604, -14.595], [-5.1, 4.452, -14.492], [-4.596, 6.156, -12.307], [-2.363, 7.616, -12.266], [-6.535, 8.019, -12.262], [-0.002, 6.352, -12.229], [2.185, 7.895, -12.197], [0.096, 0.309, -12.184], [-2.322, 9.47, -10.107], [-4.393, 11.397, -10.095], [0.022, 4.89, -10.019], [-4.566, 4.825, -10.017], [-2.255, 3.245, -9.967], [-6.596, 9.658, -9.976], [-4.491, 6.354, -7.817], [-2.264, 7.817, -7.824], [-8.913, 6.392, -7.803], [-6.684, 7.861, -7.815], [-0.01, 6.379, -7.806], [2.235, 7.827, -7.803], [-4.468, 4.912, -5.585], [-2.234, 9.564, -5.585], [-4.468, 11.288, -5.585], [2.234, 3.188, -5.585], [0.0, 4.912, -5.585], [-2.234, 3.188, -5.585], [-4.468, 6.376, -3.351], [-2.234, 7.841, -3.351], [-8.936, 6.376, -3.351], [-6.702, 7.841, -3.351], [0.0, 6.376, -3.351], [2.234, 7.841, -3.351], [-4.468, 4.912, -1.117], [-2.234, 9.564, -1.117], [-4.468, 11.288, -1.117], [2.234, 3.188, -1.117], [0.0, 4.912, -1.117], [-2.234, 3.188, -1.117], [-4.468, 6.376, 1.117], [-2.234, 7.841, 1.117], [-8.936, 6.376, 1.117], [-6.702, 7.841, 1.117], [0.0, 6.376, 1.117], [2.234, 7.841, 1.117], [-4.468, 4.912, 3.351], [-2.234, 9.564, 3.351], [-4.468, 11.288, 3.351], [2.234, 3.188, 3.351], [0.0, 4.912, 3.351], [-2.234, 3.188, 3.351], [-4.468, 6.376, 5.585], [-2.234, 7.841, 5.585], [-8.936, 6.376, 5.585], [-6.702, 7.841, 5.585], [0.0, 6.376, 5.585], [2.234, 7.841, 5.585], [-4.459, 4.902, 7.805], [-2.235, 9.598, 7.773], [-4.508, 11.238, 7.777], [2.204, 3.132, 7.855], [0.044, 4.935, 7.821], [-2.186, 3.24, 7.778], [0.087, 6.524, 9.931], [-2.244, 7.837, 9.968], [-4.521, 12.671, 9.982], [-4.467, 6.365, 10.014], [-6.763, 7.751, 10.088], [-2.143, 1.564, 10.074], [-4.883, 10.982, 12.173], [-4.716, 5.079, 12.347], [-1.996, 9.144, 12.427], [0.048, 5.682, 12.47], [-6.804, 8.663, 12.779], [-2.591, 1.866, 12.886], [2.133, 5.324, 14.072], [-3.086, 4.211, 14.177], [-0.769, 7.398, 14.177], [-6.015, 6.399, 14.194], [-3.862, 9.667, 14.215], [-0.12, 2.07, 14.27], [-4.22, 12.212, 14.291], [1.018, 3.708, 15.316], [-4.918, 8.006, 15.332], [-1.968, 5.844, 15.338], [0.276, 9.004, 15.371], [-2.317, 8.506, 15.36], [-2.592, 11.138, 15.41], [3.138, 6.952, 15.417], [-1.589, 3.214, 15.482], [-7.476, 7.471, 15.49], [-4.527, 5.334, 15.516], [0.681, 6.362, 15.533], [-5.41, 10.604, 15.553], [-0.443, 4.795, 16.833], [-3.43, 6.946, 16.827], [-4.208, 12.221, 16.841], [-1.186, 10.079, 16.847], [-6.448, 9.032, 16.873], [1.761, 7.997, 16.893], [-7.553, 7.429, 18.115], [-4.546, 5.328, 18.106], [-1.571, 3.213, 18.12], [-5.311, 10.634, 18.125], [-2.319, 8.508, 18.107], [0.651, 6.381, 18.137], [3.263, 6.918, 18.208], [-2.695, 11.156, 18.175], [0.277, 9.043, 18.223], [1.015, 3.724, 18.212], [-4.927, 7.978, 18.184], [-1.946, 5.864, 18.175], [-3.809, 9.576, 19.51], [-0.839, 7.448, 19.526], [2.148, 5.324, 19.519], [-6.049, 6.373, 19.499], [-3.061, 4.276, 19.512], [-0.094, 2.129, 19.523], [-2.692, 11.163, 20.816], [0.283, 9.048, 20.82], [3.262, 6.914, 20.824], [-4.929, 7.973, 20.805], [-1.949, 5.857, 20.818], [1.026, 3.725, 20.812], [-5.299, 10.633, 20.902], [-2.323, 8.515, 20.905], [0.658, 6.385, 20.906], [-7.533, 7.438, 20.899], [-4.555, 5.326, 20.906], [-1.581, 3.199, 20.905], [-3.44, 6.922, 22.203], [-0.457, 4.79, 22.203], [-6.42, 9.033, 22.186], [-1.199, 10.11, 22.22], [1.771, 7.982, 22.205], [-4.182, 12.228, 22.208], [-2.325, 8.505, 23.532], [0.665, 6.383, 23.523], [-5.304, 10.621, 23.51], [-4.552, 5.335, 23.542], [-1.577, 3.193, 23.521], [-7.535, 7.453, 23.526], [-4.935, 7.98, 23.602], [-1.937, 5.861, 23.592], [1.024, 3.711, 23.588], [-2.694, 11.173, 23.602], [0.286, 9.039, 23.618], [3.265, 6.912, 23.604]]}, "structure_relaxed_in_r2scan": {"lattice_angstrom": [[4.468, 6.376, 0.0], [-8.936, 6.376, 0.0], [-2.558, 5.857, 44.011]], "species": ["Ni", "Ni", "Ni", "Ni", "Ni", "Ni", "Si", "Si", "Si", "Si", "Si", "Si", "Si", "Si", "Si", "Si", "Si", "Si", "Ni", "Ni", "Ni", "Ni", "Ni", "Ni", "Ni", "Cd", "Cd", "Te", "Te", "Cd", "Te", "Zn", "Te", "Te", "Zn", "Te", "Zn", "Cd", "Te", "Te", "Te", "Cd", "Cd", "Zn", "Te", "Zn", "Te", "Zn", "Te", "Te", "Cd", "Te", "Cd", "Te", "Cd", "Zn", "Te", "Zn", "Te", "Zn", "Te", "Te", "Cd", "Te", "Cd", "Te", "Cd", "Zn", "Te", "Zn", "Te", "Zn", "Te", "Te", "Cd", "Te", "Cd", "Te", "Cd", "Zn", "Te", "Zn", "Te", "Zn", "Te", "Te", "Cd", "Te", "Cd", "Te", "Cd", "Zn", "Te", "Zn", "Zn", "Te", "Te", "Te", "Te", "Cd", "Te", "Cd", "Cd", "Ni", "Ni", "Ni", "Ni", "Ni", "Ni", "Ni", "Si", "Si", "Si", "Si", "Si", "Si", "Si", "Si", "Si", "Si", "Si", "Si", "Ni", "Ni", "Ni", "Ni", "Ni", "Ni", "Si", "Si", "Si", "Si", "Si", "Si", "Si", "Si", "Si", "Si", "Si", "Si", "Ni", "Ni", "Ni", "Ni", "Ni", "Ni", "Si", "Si", "Si", "Si", "Si", "Si", "Si", "Si", "Si", "Si", "Si", "Si", "Ni", "Ni", "Ni", "Ni", "Ni", "Ni", "Si", "Si", "Si", "Si", "Si", "Si", "Si", "Si", "Si", "Si", "Si", "Si"], "cartesian_positions_angstrom": [[-7.211, 7.95, -19.136], [-4.244, 5.789, -19.139], [-1.288, 3.705, -19.133], [-4.953, 11.177, -19.128], [0.978, 6.927, -19.118], [-2.011, 9.014, -19.124], [-0.148, 5.322, -17.803], [-8.308, 6.32, -17.762], [-5.4, 4.24, -17.749], [-6.056, 9.632, -17.76], [-3.088, 7.389, -17.734], [0.124, 2.646, -17.68], [-2.391, 2.112, -17.657], [-5.645, 6.81, -17.636], [2.434, 5.831, -17.644], [-2.732, 4.792, -17.635], [-0.504, 7.99, -17.616], [-3.473, 10.084, -17.618], [-4.593, 8.47, -16.549], [-7.176, 8.004, -16.548], [1.283, 4.213, -16.502], [-0.86, 0.986, -16.445], [-3.894, 3.247, -16.437], [-1.57, 6.377, -16.441], [-6.852, 5.303, -16.312], [-2.417, 8.568, -14.956], [-1.985, 2.79, -14.686], [-4.453, 12.09, -14.649], [-0.249, 5.088, -14.558], [-6.072, 9.566, -14.592], [-5.052, 4.491, -14.47], [-4.576, 6.179, -12.304], [-2.362, 7.652, -12.258], [-6.547, 8.011, -12.254], [-0.017, 6.376, -12.224], [2.175, 7.899, -12.194], [0.089, 0.307, -12.193], [-2.322, 9.486, -10.107], [-4.4, 11.404, -10.082], [0.014, 4.902, -10.014], [-4.559, 4.836, -10.01], [-2.256, 3.246, -9.981], [-6.607, 9.668, -9.988], [-4.492, 6.362, -7.819], [-2.263, 7.826, -7.822], [-8.914, 6.4, -7.804], [-6.685, 7.872, -7.815], [-0.011, 6.387, -7.807], [2.234, 7.837, -7.801], [-4.468, 4.912, -5.585], [-2.234, 9.564, -5.585], [-4.468, 11.288, -5.585], [2.234, 3.188, -5.585], [0.0, 4.912, -5.585], [-2.234, 3.188, -5.585], [-4.468, 6.376, -3.351], [-2.234, 7.841, -3.351], [-8.936, 6.376, -3.351], [-6.702, 7.841, -3.351], [0.0, 6.376, -3.351], [2.234, 7.841, -3.351], [-4.468, 4.912, -1.117], [-2.234, 9.564, -1.117], [-4.468, 11.288, -1.117], [2.234, 3.188, -1.117], [0.0, 4.912, -1.117], [-2.234, 3.188, -1.117], [-4.468, 6.376, 1.117], [-2.234, 7.841, 1.117], [-8.936, 6.376, 1.117], [-6.702, 7.841, 1.117], [0.0, 6.376, 1.117], [2.234, 7.841, 1.117], [-4.468, 4.912, 3.351], [-2.234, 9.564, 3.351], [-4.468, 11.288, 3.351], [2.234, 3.188, 3.351], [0.0, 4.912, 3.351], [-2.234, 3.188, 3.351], [-4.468, 6.376, 5.585], [-2.234, 7.841, 5.585], [-8.936, 6.376, 5.585], [-6.702, 7.841, 5.585], [0.0, 6.376, 5.585], [2.234, 7.841, 5.585], [-4.467, 4.907, 7.792], [-2.242, 9.601, 7.78], [-4.504, 11.251, 7.77], [2.207, 3.142, 7.856], [0.044, 4.942, 7.808], [-2.191, 3.255, 7.777], [0.097, 6.543, 9.923], [-2.255, 7.836, 9.945], [-4.496, 12.693, 9.985], [-4.478, 6.376, 10.004], [-6.76, 7.779, 10.083], [-2.128, 1.577, 10.049], [-4.82, 10.97, 12.119], [-4.712, 5.071, 12.309], [-1.977, 9.138, 12.412], [0.05, 5.684, 12.434], [-6.65, 8.649, 12.8], [-2.593, 1.898, 12.851], [2.096, 5.294, 14.085], [-3.112, 4.189, 14.186], [-0.782, 7.389, 14.169], [-5.998, 6.374, 14.2], [-3.868, 9.638, 14.205], [-0.114, 2.077, 14.257], [-4.221, 12.223, 14.263], [1.016, 3.697, 15.35], [-4.922, 7.992, 15.356], [-1.973, 5.829, 15.346], [0.264, 8.99, 15.406], [-2.32, 8.498, 15.373], [-2.606, 11.125, 15.41], [3.134, 6.944, 15.4], [-1.58, 3.214, 15.472], [-7.483, 7.464, 15.468], [-4.534, 5.311, 15.51], [0.678, 6.37, 15.526], [-5.406, 10.594, 15.521], [-0.444, 4.803, 16.848], [-3.426, 6.929, 16.837], [-4.219, 12.203, 16.837], [-1.21, 10.066, 16.865], [-6.442, 9.014, 16.879], [1.765, 7.996, 16.9], [-7.56, 7.413, 18.123], [-4.556, 5.317, 18.117], [-1.57, 3.214, 18.139], [-5.315, 10.623, 18.133], [-2.327, 8.496, 18.132], [0.652, 6.381, 18.158], [3.263, 6.911, 18.199], [-2.706, 11.154, 18.168], [0.274, 9.043, 18.219], [1.019, 3.722, 18.204], [-4.924, 7.971, 18.184], [-1.943, 5.865, 18.182], [-3.816, 9.568, 19.528], [-0.837, 7.451, 19.546], [2.149, 5.32, 19.536], [-6.054, 6.367, 19.514], [-3.064, 4.275, 19.525], [-0.092, 2.124, 19.534], [-2.696, 11.157, 20.839], [0.283, 9.049, 20.844], [3.26, 6.916, 20.843], [-4.935, 7.966, 20.823], [-1.954, 5.859, 20.843], [1.028, 3.722, 20.833], [-5.303, 10.629, 20.905], [-2.326, 8.517, 20.912], [0.655, 6.381, 20.91], [-7.538, 7.434, 20.898], [-4.558, 5.324, 20.908], [-1.584, 3.191, 20.902], [-3.445, 6.923, 22.212], [-0.462, 4.783, 22.204], [-6.421, 9.027, 22.195], [-1.201, 10.109, 22.231], [1.77, 7.978, 22.215], [-4.187, 12.224, 22.216], [-2.329, 8.505, 23.565], [0.66, 6.377, 23.555], [-5.31, 10.619, 23.533], [-4.553, 5.335, 23.568], [-1.579, 3.194, 23.548], [-7.535, 7.449, 23.548], [-4.942, 7.973, 23.606], [-1.943, 5.858, 23.596], [1.014, 3.698, 23.59], [-2.7, 11.17, 23.614], [0.286, 9.038, 23.627], [3.25, 6.895, 23.612]]}}, {"contact_face": "(110)", "contact_strains_percent": [2.5, 1.6], "area_angstrom2": 85.5, "formula": "Cd18Ni28Si54Te36Zn18", "electron_barrier_eV": 0.68, "hole_barrier_eV": 0.79, "interface_energy_J_per_m2": 1.14, "k_mesh": [4, 2, 1], "largest_force_eV_per_angstrom": 0.084, "relaxation_settled": true, "thickest_mixed_layer_angstrom": 0.0, "contact_atoms": 82, "contact_atoms_over_3.6_angstrom_from_the_semiconductors": 55, "structure_from_the_learned_potential": {"lattice_angstrom": [[4.468, 6.376, 0.0], [-8.936, 6.376, 0.0], [-0.195, 0.2, 39.957]], "species": ["Ni", "Ni", "Si", "Ni", "Si", "Si", "Si", "Ni", "Si", "Si", "Si", "Si", "Ni", "Ni", "Ni", "Si", "Ni", "Si", "Si", "Si", "Si", "Si", "Si", "Zn", "Zn", "Zn", "Te", "Te", "Te", "Te", "Te", "Cd", "Te", "Cd", "Cd", "Zn", "Te", "Zn", "Te", "Zn", "Te", "Te", "Cd", "Te", "Cd", "Te", "Cd", "Zn", "Te", "Zn", "Te", "Zn", "Te", "Te", "Cd", "Te", "Cd", "Te", "Cd", "Zn", "Te", "Zn", "Te", "Zn", "Te", "Te", "Cd", "Te", "Cd", "Te", "Cd", "Zn", "Te", "Zn", "Te", "Zn", "Te", "Te", "Cd", "Te", "Cd", "Te", "Cd", "Zn", "Zn", "Te", "Te", "Zn", "Te", "Te", "Te", "Cd", "Cd", "Te", "Cd", "Si", "Si", "Si", "Si", "Si", "Ni", "Ni", "Si", "Si", "Ni", "Ni", "Si", "Si", "Si", "Si", "Ni", "Si", "Si", "Si", "Si", "Ni", "Ni", "Ni", "Si", "Si", "Si", "Si", "Ni", "Ni", "Ni", "Ni", "Si", "Si", "Si", "Si", "Si", "Si", "Si", "Si", "Ni", "Ni", "Ni", "Ni", "Si", "Si", "Si", "Si", "Si", "Si", "Si", "Si", "Ni", "Ni", "Ni", "Ni", "Si", "Si", "Si", "Si"], "cartesian_positions_angstrom": [[-6.772, 5.032, -16.303], [-0.11, 5.034, -16.245], [-4.62, 5.834, -16.238], [-4.559, 8.199, -16.208], [-2.368, 9.069, -16.191], [-4.508, 10.586, -16.186], [-2.3, 4.199, -16.167], [-2.324, 1.834, -16.111], [-6.777, 7.403, -16.129], [2.092, 5.837, -16.127], [-0.088, 7.402, -16.103], [-0.104, 2.681, -16.099], [-3.488, 5.067, -14.447], [3.231, 4.929, -14.431], [-1.295, 8.298, -14.388], [-1.267, 5.831, -14.37], [1.045, 1.916, -14.358], [-1.006, 0.843, -14.315], [-3.577, 2.758, -14.307], [-3.46, 7.388, -14.28], [-5.696, 4.286, -14.267], [-5.616, 9.04, -14.222], [1.02, 4.282, -14.236], [-7.85, 5.688, -14.141], [-4.646, 5.876, -12.431], [0.012, 5.912, -12.292], [1.929, 7.844, -12.259], [-6.675, 7.666, -12.171], [-2.106, 7.895, -11.962], [-4.536, 11.548, -10.226], [-4.452, 4.924, -9.983], [-6.484, 9.59, -9.978], [0.055, 4.763, -9.959], [-2.254, 3.202, -9.926], [-2.394, 9.846, -9.92], [-4.454, 6.434, -7.762], [-2.234, 7.884, -7.857], [-8.943, 6.297, -7.858], [-6.707, 7.822, -7.808], [-0.027, 6.38, -7.804], [2.219, 7.796, -7.795], [-4.468, 4.912, -5.585], [-2.234, 9.564, -5.585], [-4.468, 11.288, -5.585], [2.234, 3.188, -5.585], [0.0, 4.912, -5.585], [-2.234, 3.188, -5.585], [-4.468, 6.376, -3.351], [-2.234, 7.841, -3.351], [-8.936, 6.376, -3.351], [-6.702, 7.841, -3.351], [0.0, 6.376, -3.351], [2.234, 7.841, -3.351], [-4.468, 4.912, -1.117], [-2.234, 9.564, -1.117], [-4.468, 11.288, -1.117], [2.234, 3.188, -1.117], [0.0, 4.912, -1.117], [-2.234, 3.188, -1.117], [-4.468, 6.376, 1.117], [-2.234, 7.841, 1.117], [-8.936, 6.376, 1.117], [-6.702, 7.841, 1.117], [0.0, 6.376, 1.117], [2.234, 7.841, 1.117], [-4.468, 4.912, 3.351], [-2.234, 9.564, 3.351], [-4.468, 11.288, 3.351], [2.234, 3.188, 3.351], [0.0, 4.912, 3.351], [-2.234, 3.188, 3.351], [-4.468, 6.376, 5.585], [-2.234, 7.841, 5.585], [-8.936, 6.376, 5.585], [-6.702, 7.841, 5.585], [0.0, 6.376, 5.585], [2.234, 7.841, 5.585], [-4.459, 4.922, 7.782], [-2.222, 9.61, 7.757], [-4.484, 11.258, 7.8], [2.242, 3.108, 7.902], [0.022, 4.885, 7.827], [-2.23, 3.204, 7.796], [-4.525, 6.49, 9.912], [-0.009, 6.468, 9.942], [2.281, 7.767, 9.978], [-2.255, 7.865, 9.981], [-8.884, 6.315, 10.032], [-6.742, 7.875, 10.256], [-4.384, 4.806, 11.938], [-4.723, 11.06, 12.157], [-2.156, 2.906, 12.281], [-2.347, 9.387, 12.305], [-0.282, 5.087, 12.332], [-5.944, 8.377, 13.128], [-7.914, 6.028, 14.342], [-3.65, 7.657, 14.397], [1.188, 4.192, 14.402], [-1.538, 6.163, 14.404], [-1.409, 1.314, 14.424], [3.21, 5.369, 14.454], [-3.714, 5.242, 14.458], [-5.917, 4.443, 14.516], [-3.681, 2.8, 14.516], [0.816, 1.927, 14.544], [-1.444, 8.465, 14.6], [1.962, 6.037, 16.187], [-2.504, 4.4, 16.213], [-4.731, 10.775, 16.241], [-0.307, 2.843, 16.242], [-0.272, 5.209, 16.2], [-4.779, 6.076, 16.283], [-0.255, 7.572, 16.298], [-6.937, 7.602, 16.32], [-2.588, 9.252, 16.364], [-2.532, 2.031, 16.404], [-4.725, 8.401, 16.426], [-6.977, 5.22, 16.456], [-1.395, 6.028, 18.116], [-5.913, 9.247, 18.162], [-3.654, 2.853, 18.208], [-8.165, 6.067, 18.17], [0.805, 2.057, 18.2], [-3.606, 5.219, 18.142], [3.039, 5.237, 18.161], [-1.387, 8.393, 18.216], [-1.385, 1.22, 18.204], [-5.81, 4.382, 18.204], [0.838, 4.414, 18.113], [-3.59, 7.582, 18.209], [-0.316, 2.866, 20.055], [-4.773, 6.045, 20.015], [1.919, 6.049, 20.032], [-2.544, 9.232, 20.056], [-6.998, 5.233, 20.038], [-2.518, 2.035, 20.092], [-4.764, 8.42, 20.066], [-0.284, 5.226, 20.001], [-4.747, 10.793, 20.034], [-0.249, 7.582, 20.062], [-6.98, 7.606, 20.05], [-2.482, 4.396, 20.024], [-8.155, 6.066, 21.908], [-3.647, 2.847, 21.952], [-5.913, 9.242, 21.938], [-1.424, 6.044, 21.881], [-1.392, 8.409, 21.928], [3.043, 5.235, 21.902], [-3.625, 5.214, 21.866], [0.814, 2.055, 21.926], [-3.603, 7.585, 21.922], [0.84, 4.415, 21.893], [-5.825, 4.395, 21.877], [-1.391, 1.222, 21.965]]}, "structure_relaxed_in_r2scan": {"lattice_angstrom": [[4.468, 6.376, 0.0], [-8.936, 6.376, 0.0], [-0.194, 0.202, 39.959]], "species": ["Ni", "Ni", "Si", "Ni", "Si", "Si", "Si", "Ni", "Si", "Si", "Si", "Si", "Ni", "Ni", "Ni", "Si", "Ni", "Si", "Si", "Si", "Si", "Si", "Si", "Zn", "Zn", "Zn", "Te", "Te", "Te", "Te", "Te", "Cd", "Te", "Cd", "Cd", "Zn", "Te", "Zn", "Te", "Zn", "Te", "Te", "Cd", "Te", "Cd", "Te", "Cd", "Zn", "Te", "Zn", "Te", "Zn", "Te", "Te", "Cd", "Te", "Cd", "Te", "Cd", "Zn", "Te", "Zn", "Te", "Zn", "Te", "Te", "Cd", "Te", "Cd", "Te", "Cd", "Zn", "Te", "Zn", "Te", "Zn", "Te", "Te", "Cd", "Te", "Cd", "Te", "Cd", "Zn", "Zn", "Te", "Te", "Zn", "Te", "Te", "Te", "Cd", "Cd", "Te", "Cd", "Si", "Si", "Si", "Si", "Si", "Ni", "Ni", "Si", "Si", "Ni", "Ni", "Si", "Si", "Si", "Si", "Ni", "Si", "Si", "Si", "Si", "Ni", "Ni", "Ni", "Si", "Si", "Si", "Si", "Ni", "Ni", "Ni", "Ni", "Si", "Si", "Si", "Si", "Si", "Si", "Si", "Si", "Ni", "Ni", "Ni", "Ni", "Si", "Si", "Si", "Si", "Si", "Si", "Si", "Si", "Ni", "Ni", "Ni", "Ni", "Si", "Si", "Si", "Si"], "cartesian_positions_angstrom": [[-6.766, 5.028, -16.316], [-0.116, 5.023, -16.256], [-4.613, 5.816, -16.239], [-4.562, 8.182, -16.163], [-2.369, 9.065, -16.181], [-4.501, 10.586, -16.182], [-2.314, 4.195, -16.175], [-2.324, 1.829, -16.117], [-6.784, 7.392, -16.112], [2.091, 5.83, -16.145], [-0.08, 7.394, -16.1], [-0.114, 2.669, -16.093], [-3.492, 5.067, -14.451], [3.214, 4.93, -14.449], [-1.28, 8.272, -14.397], [-1.279, 5.83, -14.384], [1.032, 1.897, -14.36], [-1.011, 0.838, -14.335], [-3.584, 2.76, -14.318], [-3.404, 7.356, -14.292], [-5.7, 4.261, -14.27], [-5.677, 9.055, -14.277], [1.024, 4.245, -14.256], [-7.852, 5.708, -14.167], [-4.588, 5.891, -12.423], [-0.012, 5.889, -12.309], [1.915, 7.86, -12.279], [-6.591, 7.718, -12.18], [-2.113, 7.923, -11.959], [-4.541, 11.566, -10.223], [-4.436, 4.918, -9.974], [-6.485, 9.613, -9.968], [0.051, 4.769, -9.949], [-2.241, 3.189, -9.933], [-2.396, 9.877, -9.922], [-4.446, 6.441, -7.767], [-2.232, 7.898, -7.856], [-8.945, 6.302, -7.862], [-6.703, 7.827, -7.807], [-0.033, 6.385, -7.811], [2.219, 7.798, -7.782], [-4.468, 4.912, -5.585], [-2.234, 9.564, -5.585], [-4.468, 11.288, -5.585], [2.234, 3.188, -5.585], [0.0, 4.912, -5.585], [-2.234, 3.188, -5.585], [-4.468, 6.376, -3.351], [-2.234, 7.841, -3.351], [-8.936, 6.376, -3.351], [-6.702, 7.841, -3.351], [0.0, 6.376, -3.351], [2.234, 7.841, -3.351], [-4.468, 4.912, -1.117], [-2.234, 9.564, -1.117], [-4.468, 11.288, -1.117], [2.234, 3.188, -1.117], [0.0, 4.912, -1.117], [-2.234, 3.188, -1.117], [-4.468, 6.376, 1.117], [-2.234, 7.841, 1.117], [-8.936, 6.376, 1.117], [-6.702, 7.841, 1.117], [0.0, 6.376, 1.117], [2.234, 7.841, 1.117], [-4.468, 4.912, 3.351], [-2.234, 9.564, 3.351], [-4.468, 11.288, 3.351], [2.234, 3.188, 3.351], [0.0, 4.912, 3.351], [-2.234, 3.188, 3.351], [-4.468, 6.376, 5.585], [-2.234, 7.841, 5.585], [-8.936, 6.376, 5.585], [-6.702, 7.841, 5.585], [0.0, 6.376, 5.585], [2.234, 7.841, 5.585], [-4.464, 4.93, 7.77], [-2.226, 9.611, 7.769], [-4.489, 11.256, 7.783], [2.233, 3.112, 7.909], [0.011, 4.884, 7.815], [-2.243, 3.204, 7.81], [-4.539, 6.506, 9.909], [-0.028, 6.456, 9.952], [2.268, 7.754, 9.959], [-2.258, 7.875, 9.98], [-8.885, 6.297, 10.03], [-6.768, 7.875, 10.236], [-4.365, 4.825, 11.906], [-4.782, 11.032, 12.098], [-2.207, 2.84, 12.312], [-2.339, 9.462, 12.286], [-0.307, 5.078, 12.37], [-5.939, 8.36, 13.11], [-7.916, 6.028, 14.409], [-3.66, 7.639, 14.408], [1.214, 4.19, 14.427], [-1.563, 6.173, 14.404], [-1.369, 1.282, 14.436], [3.243, 5.358, 14.444], [-3.731, 5.249, 14.455], [-5.922, 4.462, 14.518], [-3.719, 2.835, 14.534], [0.836, 1.925, 14.571], [-1.467, 8.492, 14.598], [1.97, 6.035, 16.16], [-2.504, 4.401, 16.187], [-4.724, 10.781, 16.228], [-0.311, 2.842, 16.253], [-0.267, 5.217, 16.196], [-4.777, 6.08, 16.282], [-0.268, 7.578, 16.284], [-6.929, 7.587, 16.331], [-2.587, 9.258, 16.375], [-2.536, 2.026, 16.4], [-4.724, 8.414, 16.442], [-6.973, 5.22, 16.48], [-1.38, 6.014, 18.1], [-5.914, 9.254, 18.176], [-3.646, 2.84, 18.204], [-8.177, 6.071, 18.172], [0.807, 2.058, 18.224], [-3.594, 5.218, 18.137], [3.039, 5.236, 18.145], [-1.389, 8.376, 18.23], [-1.39, 1.222, 18.19], [-5.806, 4.368, 18.2], [0.835, 4.418, 18.093], [-3.598, 7.591, 18.211], [-0.311, 2.86, 20.072], [-4.768, 6.035, 20.009], [1.926, 6.038, 20.017], [-2.544, 9.226, 20.057], [-6.995, 5.228, 20.029], [-2.513, 2.025, 20.098], [-4.762, 8.415, 20.097], [-0.278, 5.218, 19.995], [-4.751, 10.796, 20.018], [-0.252, 7.576, 20.064], [-6.98, 7.608, 20.066], [-2.482, 4.394, 20.011], [-8.153, 6.067, 21.903], [-3.64, 2.835, 21.956], [-5.915, 9.227, 21.967], [-1.42, 6.033, 21.878], [-1.389, 8.406, 21.927], [3.048, 5.226, 21.882], [-3.626, 5.199, 21.847], [0.817, 2.05, 21.941], [-3.605, 7.58, 21.951], [0.84, 4.412, 21.893], [-5.826, 4.396, 21.877], [-1.393, 1.221, 21.974]]}}, {"contact_face": "(110)", "contact_strains_percent": [-3.3, -4.2], "area_angstrom2": 57.0, "formula": "Cd14Ni22Si41Te26Zn12", "electron_barrier_eV": 0.85, "hole_barrier_eV": 0.63, "interface_energy_J_per_m2": 0.96, "rough_electron_barriers_at_the_semiconductors_upper_and_lower_faces_from_the_field_in_its_middle_eV": [0.79, 0.91], "k_mesh": [4, 4, 1], "largest_force_eV_per_angstrom": 0.043, "relaxation_settled": true, "thickest_mixed_layer_angstrom": 0.0, "contact_atoms": 63, "contact_atoms_over_3.6_angstrom_from_the_semiconductors": 46, "structure_from_the_learned_potential": {"lattice_angstrom": [[0.0, 6.376, 0.0], [-8.936, 0.0, 0.0], [-1.806, 2.575, 43.347]], "species": ["Ni", "Ni", "Ni", "Si", "Si", "Si", "Si", "Si", "Si", "Ni", "Si", "Si", "Ni", "Si", "Si", "Si", "Si", "Ni", "Ni", "Cd", "Cd", "Te", "Te", "Te", "Te", "Zn", "Zn", "Cd", "Cd", "Te", "Te", "Zn", "Te", "Zn", "Te", "Te", "Cd", "Te", "Cd", "Zn", "Te", "Zn", "Te", "Te", "Cd", "Te", "Cd", "Zn", "Te", "Zn", "Te", "Te", "Cd", "Te", "Cd", "Zn", "Te", "Zn", "Te", "Te", "Cd", "Te", "Cd", "Zn", "Te", "Zn", "Te", "Te", "Cd", "Te", "Cd", "Ni", "Ni", "Si", "Si", "Si", "Si", "Si", "Ni", "Si", "Si", "Si", "Si", "Si", "Si", "Ni", "Ni", "Ni", "Si", "Si", "Si", "Si", "Si", "Si", "Ni", "Ni", "Ni", "Si", "Si", "Si", "Si", "Si", "Si", "Ni", "Ni", "Ni", "Si", "Si", "Si", "Si", "Si", "Si", "Ni", "Ni", "Ni"], "cartesian_positions_angstrom": [[-6.092, 4.794, -19.25], [-3.07, 0.536, -19.227], [-0.111, 2.625, -19.192], [-3.811, 4.755, -19.147], [-2.38, 2.688, -19.139], [-5.347, 0.579, -19.114], [-6.783, 2.628, -19.115], [-8.347, 4.802, -19.029], [-0.811, 0.469, -19.006], [-3.096, 3.701, -17.237], [-5.366, 3.832, -17.189], [-0.841, 3.6, -17.16], [-6.072, 1.638, -17.182], [-6.714, 5.828, -17.17], [-2.427, 5.902, -17.158], [-8.362, 1.649, -17.087], [-3.796, 1.529, -17.107], [-0.101, 5.8, -17.018], [-4.561, 5.877, -16.204], [-6.733, 2.82, -14.801], [-2.272, 3.202, -14.646], [-8.828, 4.863, -14.514], [-4.59, 4.671, -14.002], [-2.231, 1.433, -12.415], [-6.74, 1.461, -12.306], [-8.937, 6.369, -12.268], [-4.495, 0.049, -12.077], [-2.233, 3.143, -10.142], [-6.706, 3.211, -10.072], [-0.024, 4.9, -10.06], [-4.451, 4.9, -9.927], [-4.465, 0.033, -7.762], [-6.715, 1.471, -7.834], [-8.946, -0.003, -7.818], [-2.23, 1.482, -7.843], [-4.468, 4.912, -5.585], [-6.702, 3.188, -5.585], [-8.936, 4.912, -5.585], [-2.234, 3.188, -5.585], [-4.468, 0.0, -3.351], [-6.702, 1.464, -3.351], [-8.936, 0.0, -3.351], [-2.234, 1.464, -3.351], [-4.468, 4.912, -1.117], [-6.702, 3.188, -1.117], [-8.936, 4.912, -1.117], [-2.234, 3.188, -1.117], [-4.468, 0.0, 1.117], [-6.702, 1.464, 1.117], [-8.936, 0.0, 1.117], [-2.234, 1.464, 1.117], [-4.468, 4.912, 3.351], [-6.702, 3.188, 3.351], [-8.936, 4.912, 3.351], [-2.234, 3.188, 3.351], [-4.468, 0.0, 5.585], [-6.702, 1.464, 5.585], [-8.936, 0.0, 5.585], [-2.234, 1.464, 5.585], [-4.474, 4.855, 7.756], [-6.736, 3.178, 7.837], [-8.929, 4.948, 7.837], [-2.196, 3.186, 7.817], [-4.529, -0.014, 9.902], [-2.26, 1.378, 9.992], [-8.868, 0.077, 10.077], [-6.663, 1.515, 10.139], [-8.786, 4.509, 11.892], [-2.441, 3.101, 12.145], [-4.564, 4.988, 12.15], [-6.303, 2.723, 12.703], [-7.988, 4.224, 14.357], [-4.898, 6.267, 14.368], [-1.314, 4.288, 14.413], [-8.545, 1.949, 14.413], [-7.174, -0.01, 14.422], [-2.62, 6.288, 14.458], [-4.193, 2.076, 14.427], [-1.897, 2.072, 14.527], [-7.131, 3.168, 16.232], [-4.202, 5.211, 16.275], [-5.604, 0.906, 16.285], [-8.582, 5.21, 16.31], [-1.197, 1.021, 16.402], [-2.646, 3.089, 16.405], [-4.888, 3.058, 16.42], [-7.867, 0.994, 16.476], [-1.915, 5.245, 16.518], [-2.648, 6.274, 18.371], [-8.587, 2.036, 18.333], [-5.615, 4.13, 18.293], [-4.177, 2.054, 18.327], [-1.189, 4.188, 18.37], [-7.149, 6.315, 18.338], [-1.918, 2.043, 18.398], [-7.872, 4.172, 18.318], [-4.894, 6.279, 18.312], [-2.639, 3.076, 20.326], [-8.59, 5.208, 20.274], [-5.614, 0.95, 20.258], [-4.179, 5.248, 20.27], [-1.196, 1.003, 20.326], [-7.153, 3.135, 20.266], [-1.918, 5.228, 20.316], [-7.876, 0.985, 20.28], [-4.899, 3.101, 20.273], [-2.637, 6.262, 22.266], [-8.599, 2.032, 22.216], [-5.613, 4.142, 22.223], [-4.175, 2.062, 22.222], [-1.193, 4.177, 22.255], [-7.155, 6.322, 22.221], [-1.923, 2.034, 22.297], [-7.871, 4.174, 22.22], [-4.898, 6.292, 22.206]]}, "structure_relaxed_in_r2scan": {"lattice_angstrom": [[0.0, 6.376, 0.0], [-8.936, 0.0, 0.0], [-1.817, 2.559, 43.408]], "species": ["Ni", "Ni", "Ni", "Si", "Si", "Si", "Si", "Si", "Si", "Ni", "Si", "Si", "Ni", "Si", "Si", "Si", "Si", "Ni", "Ni", "Cd", "Cd", "Te", "Te", "Te", "Te", "Zn", "Zn", "Cd", "Cd", "Te", "Te", "Zn", "Te", "Zn", "Te", "Te", "Cd", "Te", "Cd", "Zn", "Te", "Zn", "Te", "Te", "Cd", "Te", "Cd", "Zn", "Te", "Zn", "Te", "Te", "Cd", "Te", "Cd", "Zn", "Te", "Zn", "Te", "Te", "Cd", "Te", "Cd", "Zn", "Te", "Zn", "Te", "Te", "Cd", "Te", "Cd", "Ni", "Ni", "Si", "Si", "Si", "Si", "Si", "Ni", "Si", "Si", "Si", "Si", "Si", "Si", "Ni", "Ni", "Ni", "Si", "Si", "Si", "Si", "Si", "Si", "Ni", "Ni", "Ni", "Si", "Si", "Si", "Si", "Si", "Si", "Ni", "Ni", "Ni", "Si", "Si", "Si", "Si", "Si", "Si", "Ni", "Ni", "Ni"], "cartesian_positions_angstrom": [[-6.086, 4.799, -19.27], [-3.072, 0.544, -19.235], [-0.113, 2.628, -19.212], [-3.807, 4.753, -19.176], [-2.378, 2.694, -19.193], [-5.35, 0.593, -19.126], [-6.785, 2.63, -19.144], [-8.336, 4.802, -19.031], [-0.817, 0.476, -19.002], [-3.084, 3.677, -17.274], [-5.349, 3.833, -17.201], [-0.835, 3.587, -17.15], [-6.099, 1.661, -17.194], [-6.701, 5.826, -17.164], [-2.423, 5.891, -17.166], [-8.384, 1.654, -17.082], [-3.817, 1.512, -17.098], [-0.094, 5.788, -17.044], [-4.549, 5.861, -16.208], [-6.708, 2.816, -14.795], [-2.302, 3.203, -14.642], [-8.829, 4.863, -14.513], [-4.597, 4.682, -13.985], [-2.221, 1.428, -12.406], [-6.74, 1.453, -12.297], [-8.931, 6.349, -12.262], [-4.492, 0.058, -12.064], [-2.235, 3.145, -10.151], [-6.708, 3.217, -10.086], [-0.026, 4.895, -10.045], [-4.45, 4.896, -9.921], [-4.465, 0.038, -7.762], [-6.712, 1.477, -7.837], [-8.945, 0.004, -7.817], [-2.23, 1.486, -7.843], [-4.468, 4.912, -5.585], [-6.702, 3.188, -5.585], [-8.936, 4.912, -5.585], [-2.234, 3.188, -5.585], [-4.468, 0.0, -3.351], [-6.702, 1.464, -3.351], [-8.936, 0.0, -3.351], [-2.234, 1.464, -3.351], [-4.468, 4.912, -1.117], [-6.702, 3.188, -1.117], [-8.936, 4.912, -1.117], [-2.234, 3.188, -1.117], [-4.468, 0.0, 1.117], [-6.702, 1.464, 1.117], [-8.936, 0.0, 1.117], [-2.234, 1.464, 1.117], [-4.468, 4.912, 3.351], [-6.702, 3.188, 3.351], [-8.936, 4.912, 3.351], [-2.234, 3.188, 3.351], [-4.468, 0.0, 5.585], [-6.702, 1.464, 5.585], [-8.936, 0.0, 5.585], [-2.234, 1.464, 5.585], [-4.473, 4.846, 7.742], [-6.745, 3.187, 7.83], [-8.932, 4.948, 7.832], [-2.19, 3.187, 7.822], [-4.549, -0.008, 9.871], [-2.269, 1.37, 9.986], [-8.872, 0.068, 10.088], [-6.674, 1.521, 10.114], [-8.804, 4.486, 11.878], [-2.475, 3.11, 12.134], [-4.598, 4.992, 12.11], [-6.278, 2.693, 12.707], [-7.969, 4.204, 14.341], [-4.893, 6.237, 14.361], [-1.294, 4.3, 14.406], [-8.551, 1.935, 14.4], [-7.198, -0.012, 14.426], [-2.615, 6.278, 14.458], [-4.19, 2.048, 14.407], [-1.897, 2.086, 14.536], [-7.15, 3.158, 16.243], [-4.182, 5.216, 16.262], [-5.615, 0.9, 16.266], [-8.579, 5.214, 16.3], [-1.187, 1.024, 16.412], [-2.654, 3.093, 16.416], [-4.893, 3.062, 16.383], [-7.866, 0.993, 16.479], [-1.912, 5.25, 16.521], [-2.632, 6.268, 18.396], [-8.58, 2.035, 18.332], [-5.614, 4.123, 18.278], [-4.184, 2.063, 18.308], [-1.195, 4.199, 18.386], [-7.144, 6.333, 18.339], [-1.919, 2.048, 18.429], [-7.873, 4.188, 18.317], [-4.878, 6.277, 18.295], [-2.645, 3.074, 20.37], [-8.59, 5.212, 20.282], [-5.612, 0.95, 20.257], [-4.184, 5.246, 20.262], [-1.203, 0.999, 20.364], [-7.158, 3.136, 20.276], [-1.919, 5.222, 20.345], [-7.878, 0.987, 20.28], [-4.899, 3.1, 20.268], [-2.642, 6.246, 22.303], [-8.592, 2.021, 22.237], [-5.616, 4.132, 22.25], [-4.192, 2.065, 22.241], [-1.202, 4.178, 22.293], [-7.164, 6.328, 22.245], [-1.927, 2.024, 22.356], [-7.878, 4.176, 22.238], [-4.897, 6.288, 22.2]]}}], "notes_on_the_results": {"notes": ["the search could add or remove atoms at the chemical potentials given, as if from a reservoir, and the interface energy includes what that gained; had the two crystals been their only source, with pure elements left over or the alloy's proportions shifted, the same cells would give 1.21 J/m², or less if those elements reacted in turn"]}, "run_times": ["structure search with the learned potential PET-MAD, 3 runs (115 to 176 atoms): 777 to 1,179 s each on 16 vCPUs (AMD EPYC).", "r²SCAN relaxation in our DFT code, 3 runs (115 to 176 atoms): 92 to 446 s each on 16 vCPUs (AMD EPYC, Intel Xeon).", "r²SCAN single point in our DFT code (176 atoms): 797 s on 16 vCPUs (AMD EPYC).", "r²SCAN single point in our DFT code, 2 runs (115 to 154 atoms): 168 to 170 s each on 16 vCPUs (AMD EPYC)."]}